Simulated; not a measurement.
{"conductor": "Ru (hcp)", "grain_boundary": "asymmetric 35° boundary (7 -9 2 13)/(-5 -1 6 17)", "series": ["Asymmetric high-angle grain boundaries in Ru (hcp)"], "method_of_the_energies": "Plane-wave PAW DFT in our DFT code, at 0 K, without vibrations or spin–orbit coupling. The periodic cell has 286 atoms, and two boundaries about 16 Å apart, which an inversion makes alike. r²SCAN relaxed its atoms (to 0.015 eV/Å, on a coarser mesh, and without the program's test for saddles) and its third vector. The energies are single points on a mesh of 16 k-points in the whole zone, in a single layer along the normal, with a Gaussian smearing of 0.15 eV extrapolated to none, and with the search for lower electronic states on. Those in PBEsol and RPBE are on r²SCAN's structures, scaled evenly to each method's own bulk volume. The plane waves fade out smoothly around 450 eV in r²SCAN, 450 eV in PBEsol and 450 eV in RPBE. The boundary's energy is the excess over the perfect crystal, strained as each grain is, on the same k-points in the plane, so that much of their error cancels.", "method_of_the_resistance": "Landauer transmission at zero bias between two semi-infinite perfect crystals, from plane-wave PAW DFT in our DFT code, in r²SCAN, PBEsol and LAK (the meta-GGA of Lebeda, Aschebrock and Kümmel), all on one structure. The junction's potential comes from a slab of 425 atoms, with about 15 Å or more of each crystal, k-points that span 38 Å or more, a Gaussian smearing of 0.1 eV and no search for lower electronic states. Each crystal's potential comes from a bulk run of its own. The plane waves fade out smoothly around 450 eV in r²SCAN, 360 eV in PBEsol and 570 eV in LAK. The conductance per area, G, is averaged over the electrons' energies at 300 K, with the atoms at rest, and is summed over 38 inequivalent k-points in r²SCAN, on a fixed mesh of 12×6. With G₁ and G₂ the perfect crystals' ballistic conductances, the specific resistance is 1/G − (1/G₁ + 1/G₂)/2, a formula that takes the arriving electrons' directions to be randomised. 1 fΩ m² is 10⁻¹⁵ Ω m². The junction is one boundary of the periodic cell, cut midway to the next on each side, and not relaxed again. The program's second, refined self-consistent run was left out.", "structure_found_by": "Learned potentials only proposed the structures. 2 independent searches, and one more from their best, made 2,306 trials on the learned NEP89 and PET-MAD-XS, many with annealing, that varied the grains' slide and the boundary's number of atoms. The learned PET-MAD ranked the best. r²SCAN relaxed 5 candidates, and this is the lowest that ended soundly, as the relaxation's mesh ranked them. No larger repeat was tried, and the search kept the boundary to a layer about 10 Å thick.", "tests": "These tests began from our usual meshes, which have a single layer of k-points along the normal. We tested one randomly drawn high-angle boundary in each of nine conductors, in r²SCAN. Grains about 1.7 times as thick changed the energy by at most 3%. Outside MoSi2, they changed the resistance by 4% in Cu and by under 2% in the rest. In six, 18 Å of each crystal in place of 11, and a finer sum over k-points, each changed the resistance by under 1%. MoSi2's changed by 7% with a longer slab and by 2% with a finer sum. Searches twice as long, from other seeds, changed the energy by at most 1.9% for eight boundaries in elemental metals and eight in compounds, but two of their resistances by 5 and 9%. For one boundary each in CoAl, RhAl, IrAl, NiSi and NiSi2, 22 Å of each crystal in place of 15 changed the resistance by at most 0.4%, though a crystal's potential had strayed by up to 0.5 eV. On 15 ordered grain boundaries in 11 conductors, 25 Å of each crystal in the slab changed the resistance by at most 0.5%. As a second code, SIESTA with TBtrans repeated 21 of our smaller general boundaries and faults in PBEsol, on the same structures and by the same formula. Of those, 9 had guests, and all were drawn at random. Our DFT code's whole resistance differed from SIESTA's by a median 0.9%, and by at most 19%.", "lab_check": "This method missed its lab check. As a share of what measured polycrystals show for each boundary crossed, which is itself uncertain by up to twofold, the median resistance of three to five clean general boundaries was about 110% in Al, 30% in Cu and 30% in Ni. Against less certain measurements it was about 110% in Ag, 50% in Au and 90% in Mo. In Zn the search gave too few boundaries to compare. Earlier studies by this method missed too, as real boundaries in bulk metals resisted more than the calculated ones. These energies haven't been compared with measurements.", "geometry": {"chosen": "At random, from the boundaries with unlike planes on the two sides that fit a small periodic cell, are turned by over 15° and lie over 10° from a symmetric one. It stands for a general boundary, but isn't a draw from a real film's.", "lower grain": {"plane": "(7 -9 2 13)", "along_x": "[-1 -4 5 -3]"}, "upper grain": {"plane": "(-5 -1 6 17)", "along_x": "[-4 -1 5 -3]"}, "disorientation_deg": 35, "that_smallest_equivalent_rotation's_axis_from_the_boundary's_normal_deg": 60, "largest_strain_of_either_grain_in_the_plane_percent": 0.07, "r²SCAN_lattice_constants_A": [2.704, 2.704, 4.262]}, "energy_J_m2": {"r²SCAN": 2.19, "PBEsol": 2.34, "RPBE": 2.0}, "resistance": {"r²SCAN": {"specific_resistance_fOhm_m2": 0.708, "conductance_per_fOhm_m2": 0.7805, "perfect_crystal's_ballistic_conductance_per_fOhm_m2": {"lower grain": 1.73, "upper grain": 1.76}, "percent_of_channels_reflected": {"lower grain": 54.8, "upper grain": 55.7}, "percent_that_must_reflect_for_want_of_a_channel_at_the_same_wavevector_of_this_cell": {"lower grain": 2.0, "upper grain": 4.0}, "change_in_the_resistance_on_every_other_k_point_percent": 0.5}, "PBEsol": {"specific_resistance_fOhm_m2": 0.708, "conductance_per_fOhm_m2": 0.7788, "perfect_crystal's_ballistic_conductance_per_fOhm_m2": {"lower grain": 1.72, "upper grain": 1.75}, "percent_of_channels_reflected": {"lower grain": 54.6, "upper grain": 55.6}, "percent_that_must_reflect_for_want_of_a_channel_at_the_same_wavevector_of_this_cell": {"lower grain": 2.0, "upper grain": 4.0}, "change_in_the_resistance_on_every_other_k_point_percent": 0.5}, "LAK": {"specific_resistance_fOhm_m2": 0.716, "conductance_per_fOhm_m2": 0.7768, "perfect_crystal's_ballistic_conductance_per_fOhm_m2": {"lower grain": 1.73, "upper grain": 1.77}, "percent_of_channels_reflected": {"lower grain": 55.1, "upper grain": 56.1}, "percent_that_must_reflect_for_want_of_a_channel_at_the_same_wavevector_of_this_cell": {"lower grain": 2.0, "upper grain": 4.0}, "change_in_the_resistance_on_every_other_k_point_percent": 0.6}}, "its_range_across_methods_as_percent_of_their_mean": 1.1, "resistivity_that_one_such_boundary_across_a_line_every_10_nm_would_add_uOhm_cm": {"r²SCAN": 7.08, "PBEsol": 7.08, "LAK": 7.16}, "resistance_over_that_of_a_wall_that_scatters_every_electron_at_random": {"r²SCAN": 1.2, "PBEsol": 1.2, "LAK": 1.3}, "copper_by_the_same_methods": {"of": "the mean of six asymmetric high-angle grain boundaries", "specific_resistance_fOhm_m2": {"r²SCAN": 0.185, "PBEsol": 0.184, "LAK": 0.19}, "this_one's_over_that": {"r²SCAN": 3.8, "PBEsol": 3.8, "LAK": 3.8}}, "another_form_of_this_boundary": {"about": "In r²SCAN, the next form, as the relaxation's mesh ranked them.", "energy_J_m2": 2.22, "specific_resistance_fOhm_m2": 0.735}, "the_boundary": {"about": "In r²SCAN, against the perfect crystal with as many atoms. An atom is disturbed if its dozen or so nearest neighbours lie, as a root mean square, over 0.26 Å from their places on either side.", "repeat's_area_A2": 125.3, "excess_volume_A3_per_A2": 0.29, "disturbed_atoms_per_nm2": 35.1, "thickness_of_their_layer_A": 5.8, "change_in_pairs_within_3.24_A_per_nm2": {"Ru–Ru": -16.8}, "shortest_distances_A": {"Ru–Ru": {"here": 2.3, "in_the_bulk": 2.64}}, "roomiest_hole's_distance_to_its_atoms_A": {"here": 2.13, "in_the_bulk": 1.89}}, "structure": {"repeat_in_the_plane_A": [[8.3278, 0.0, 0.0], [0.4255, 15.0423, 0.0]], "lower_crystal": {"fills_the_heights_below_A": -0.108, "vectors_A": [[-8.3278, 0.0, 0.0], [-0.4255, -15.0423, 0.0], [1.3096, 6.7612, 0.2155]], "atoms_A": [["Ru", 3.169, 10.592, 0.018], ["Ru", 2.517, 10.374, 2.568]]}, "atoms_between_A": [["Ru", 3.156, 10.589, -0.009], ["Ru", 5.598, 4.453, 0.009], ["Ru", 6.891, 11.214, 0.171], ["Ru", 4.058, 2.312, 0.253], ["Ru", 5.357, 9.067, 0.431], ["Ru", 7.787, 2.934, 0.442], ["Ru", 0.748, 9.685, 0.618], ["Ru", 6.257, 0.797, 0.678], ["Ru", 1.643, 1.416, 0.869], ["Ru", 7.569, 7.561, 0.875], ["Ru", 2.954, 8.179, 1.045], ["Ru", 0.545, 14.326, 1.084], ["Ru", 4.261, 14.947, 1.267], ["Ru", 1.426, 6.038, 1.331], ["Ru", 2.717, 12.792, 1.495], ["Ru", 5.166, 6.646, 1.505], ["Ru", 6.447, 13.408, 1.693], ["Ru", 3.626, 4.502, 1.772], ["Ru", 4.921, 11.267, 1.918], ["Ru", 7.346, 5.131, 1.959], ["Ru", 8.631, 11.893, 2.095], ["Ru", 5.82, 3.003, 2.199], ["Ru", 1.226, 3.62, 2.364], ["Ru", 7.087, 9.732, 2.375], ["Ru", 2.508, 10.372, 2.514], ["Ru", 7.982, 1.469, 2.641], ["Ru", 3.412, 2.09, 2.805], ["Ru", 0.96, 8.21, 2.841], ["Ru", 4.714, 8.841, 2.966], ["Ru", 2.302, 15.02, 3.055], ["Ru", 5.563, 0.59, 3.215], ["Ru", 3.202, 6.709, 3.227], ["Ru", 4.459, 13.483, 3.433], ["Ru", 6.916, 7.321, 3.476], ["Ru", 8.226, 14.1, 3.64], ["Ru", 5.408, 5.204, 3.716], ["Ru", 6.696, 11.97, 3.888], ["Ru", 0.813, 5.836, 3.931], ["Ru", 2.041, 12.603, 4.006], ["Ru", 7.61, 3.698, 4.136], ["Ru", 0.523, 10.421, 4.242], ["Ru", 2.982, 4.357, 4.31], ["Ru", 4.258, 11.005, 4.416], ["Ru", 1.434, 2.153, 4.572], ["Ru", 2.723, 8.876, 4.695], ["Ru", 5.171, 2.77, 4.798], ["Ru", 6.481, 9.539, 4.979], ["Ru", 3.629, 0.646, 5.042], ["Ru", 7.317, 1.268, 5.202], ["Ru", 5.011, 7.381, 5.241], ["Ru", 6.217, 14.142, 5.283], ["Ru", 0.325, 8.064, 5.439], ["Ru", 1.605, 14.81, 5.636], ["Ru", 7.163, 5.908, 5.718], ["Ru", 2.662, 6.508, 5.79], ["Ru", 8.385, 12.703, 5.867], ["Ru", 3.776, 13.2, 5.968], ["Ru", 2.312, 11.031, 5.973], ["Ru", 1.027, 4.391, 6.152], ["Ru", 5.865, 11.701, 6.308], ["Ru", 4.766, 4.999, 6.33], ["Ru", 3.188, 2.899, 6.381], ["Ru", 6.898, 3.499, 6.569], ["Ru", 4.324, 9.484, 6.594], ["Ru", 8.214, 10.388, 6.725], ["Ru", 0.784, 1.908, 7.089], ["Ru", 5.241, 1.584, 7.23], ["Ru", 8.051, 14.794, 7.482], ["Ru", 1.052, 6.475, 7.594], ["Ru", 5.478, 14.144, 7.602], ["Ru", 1.855, 9.018, 7.631], ["Ru", 5.922, 7.093, 7.688], ["Ru", 2.585, 14.4, 8.063], ["Ru", 6.309, 9.679, 8.104], ["Ru", 2.27, 11.86, 8.122], ["Ru", 7.033, 12.322, 8.355], ["Ru", 3.058, 4.654, 8.45], ["Ru", 2.774, 1.873, 8.539], ["Ru", 7.549, 5.056, 8.599], ["Ru", 3.466, 7.253, 8.64], ["Ru", 7.238, 2.463, 8.767], ["Ru", 8.027, 7.994, 9.016], ["Ru", 3.874, 10.002, 9.047], ["Ru", 4.448, 12.557, 9.26], ["Ru", 0.304, 10.511, 9.322], ["Ru", 0.712, 13.294, 9.521], ["Ru", 4.399, 0.276, 9.598], ["Ru", 4.827, 2.894, 9.635], ["Ru", 0.651, 0.807, 9.635], ["Ru", 5.242, 5.532, 9.695], ["Ru", 1.098, 3.475, 9.825], ["Ru", 1.535, 6.101, 10.072], ["Ru", 5.675, 8.187, 10.085], ["Ru", 2.01, 8.756, 10.28], ["Ru", 6.171, 10.863, 10.35], ["Ru", 6.614, 13.559, 10.58], ["Ru", 2.433, 11.463, 10.645], ["Ru", 6.578, 1.069, 10.786], ["Ru", 2.884, 14.106, 10.819], ["Ru", 7.053, 3.818, 10.899], ["Ru", 2.868, 1.745, 11.054], ["Ru", 7.461, 6.449, 11.089], ["Ru", 3.315, 4.402, 11.1], ["Ru", 3.721, 7.025, 11.342], ["Ru", 7.931, 9.09, 11.379], ["Ru", 8.36, 11.772, 11.619], ["Ru", 4.175, 9.7, 11.652], ["Ru", 0.478, 14.437, 11.817], ["Ru", 4.646, 12.366, 11.871], ["Ru", 0.468, 2.056, 12.008], ["Ru", 5.064, 15.016, 12.115], ["Ru", 0.902, 4.696, 12.185], ["Ru", 5.079, 2.645, 12.261], ["Ru", 5.501, 5.303, 12.407], ["Ru", 1.342, 7.344, 12.412], ["Ru", 5.948, 7.942, 12.684], ["Ru", 1.777, 9.996, 12.686], ["Ru", 2.234, 12.673, 12.926], ["Ru", 6.397, 10.603, 12.933], ["Ru", 2.224, 0.287, 13.125], ["Ru", 6.829, 13.261, 13.166], ["Ru", 2.674, 2.971, 13.304], ["Ru", 6.845, 0.891, 13.351], ["Ru", 3.099, 5.61, 13.486], ["Ru", 7.265, 3.551, 13.537], ["Ru", 3.532, 8.249, 13.73], ["Ru", 7.699, 6.198, 13.74], ["Ru", 3.984, 10.917, 13.986], ["Ru", 8.137, 8.849, 14.002], ["Ru", 4.417, 13.572, 14.212], ["Ru", 8.59, 11.514, 14.229], ["Ru", 4.424, 1.207, 14.405], ["Ru", 0.685, 14.17, 14.457], ["Ru", 4.868, 3.867, 14.555], ["Ru", 0.7, 1.794, 14.636], ["Ru", 5.29, 6.512, 14.794], ["Ru", 1.134, 4.456, 14.825], ["Ru", 5.73, 9.172, 15.045], ["Ru", 1.566, 7.107, 15.058], ["Ru", 6.176, 11.825, 15.282], ["Ru", 2.01, 9.767, 15.304], ["Ru", 6.617, 14.485, 15.466], ["Ru", 2.446, 12.418, 15.54], ["Ru", 6.61, 2.108, 15.677], ["Ru", 2.465, 0.038, 15.721]], "upper_crystal": {"fills_the_heights_above_A": 15.807, "vectors_A": [[-8.3278, 0.0, 0.0], [-0.4255, -15.0423, 0.0], [0.4367, 2.6583, 0.2154]], "atoms_A": [["Ru", 4.413, 13.582, 14.173], ["Ru", 2.882, 15.083, 15.717]]}}, "run_times": ["r²SCAN relaxation of the bulk, in our DFT code (2 atoms): 11 s on 16 vCPUs (AMD EPYC).", "r²SCAN relaxation of the two strained crystals, in our DFT code (2 atoms): 18 s on one H200.", "search for the boundary's low forms, on the learned potentials NEP89, PET-MAD-XS and PET-MAD, 3 runs: 2,383 to 2,544 s each on 32 vCPUs (AMD EPYC, Intel Xeon).", "r²SCAN relaxation of a form of the boundary, in our DFT code, 5 runs (280 to 304 atoms): 17 to 29 s each on one H200.", "r²SCAN single points of the grains' perfect crystals, in our DFT code (2 atoms): 6 s on one H100.", "r²SCAN single point of the bicrystal, in our DFT code, 2 runs (286 atoms): 147 to 155 s each on one H200.", "r²SCAN single points of the grains' perfect crystals, in our DFT code (2 atoms): 14 s on one H200.", "PBEsol relaxation of the bulk, in our DFT code (2 atoms): 8 s on 16 vCPUs (AMD EPYC).", "PBEsol single point of the bicrystal, in our DFT code (286 atoms): 82 s on one H200.", "PBEsol single points of the grains' perfect crystals, in our DFT code (2 atoms): 12 s on one H200.", "RPBE relaxation of the bulk, in our DFT code (2 atoms): 9 s on 16 vCPUs (AMD EPYC).", "RPBE single point of the bicrystal, in our DFT code (286 atoms): 83 s on one H200.", "RPBE single points of the grains' perfect crystals, in our DFT code (2 atoms): 9 s on one H200.", "r²SCAN transmission in our DFT code, 2 runs (425 atoms): 361 to 392 s each on one H200.", "PBEsol transmission in our DFT code (425 atoms): 310 s on one H200.", "LAK transmission in our DFT code (425 atoms): 494 s on one H200."]}